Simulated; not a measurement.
{"subject": "Diffusion of one Ru adatom on Ir(111) with a quarter monolayer of C", "series": ["Adatoms on Ir(111) with a quarter monolayer of C, in which the adatom changes", "Ru adatoms on Ir(111), with a quarter monolayer of an adsorbate, in which the adsorbate changes"], "substrate": "The cell has Ir₆₄C₄ and one adatom, in 10.84 × 10.84 Å at 60°, and is 23.5 Å high. It was cut from the fcc crystal (a = 3.834 Å in r²SCAN+rVV10), with close-packed rows along x, and its lowest 32 atoms are held. The added element's arrangement is a chosen model, p(2×2) and begun in the fcc hollows, and wasn't compared with others, such as mixed, clustered or misfitted ones. The clean slab was relaxed in each semilocal method, also from one random shake, which found nothing lower by over 0.02 eV. The lowest site's slab was also relaxed without its adatom. It ended under that clean slab, by 1.12 eV in r²SCAN+rVV10 (with atoms moved by up to 1.6 Å), 1.15 eV in PBEsol (with atoms moved by up to 1.6 Å) and 1.03 eV in RPBE (with atoms moved by up to 1.6 Å). So there adsorption energies count from that reconstructed layer, which this cell's size may select, and whose arrangement the site may or may not share. The clean surface's other values, the changes from it and the names of places are of the first structure. No other reconstruction was tried, whatever the real face does.", "method": {"r²SCAN+rVV10": "Plane-wave PAW in the DFT code, with a cutoff of 570 eV (the middle of a smooth one), 3 × 3 k-points centred on Γ, Gaussian smearing of 0.15 eV extrapolated to zero, and a dipole correction. Spin is collinear, with a free moment. Each site and saddle is converged to 0.03 eV/Å on DFT's own forces, and each saddle's DFT curvature along its path is negative or nearly zero, unless a doubt says otherwise. Forces had an SCF tolerance of 1e-6 eV an atom, which is looser than the default. Each energy had the default, and the program's search for lower electronic states.", "PBEsol": "Converged in the same way at its own lattice constant (-0.1%), with a cutoff of 420 eV. Its points began at r²SCAN+rVV10's, and it had no search of its own for other sites or paths.", "RPBE": "Converged in the same way at its own lattice constant (+1.4%), with a cutoff of 420 eV. Its points began at r²SCAN+rVV10's, and it had no search of its own for other sites or paths.", "search": "The learned potential PET-MAD-S v1.6.0 and then PET-OMAD-S v1.0.0, corrected to this case's 86 r²SCAN+rVV10 points, proposed the structures. From 10 unlike places it found 36 sites and traced 204 paths between sites. Exchange with the surface's atoms isn't covered. Every energy here is DFT's, but which sites a saddle joins, and the stability of each point in other directions, rest on that corrected potential.", "left_out": "The energies have no zero-point or thermal part, and no spin–orbit coupling. The cell is neutral, and the surface has no defects but those named."}, "known_errors": ["No measurement on a strained, capped, alloyed or partly covered metal was compared. Against 87 measured barriers on flat faces, mostly of metals, r²SCAN+rVV10's median error is 26% (0.08 eV), more often too high than too low, which misses our mark of 20%. Between cases that share an adatom or a substrate and differ by over 0.1 eV, it has the right order in 169 of 186 pairs, with a mean error of 47% of the mean difference. The measurements have errors too, and those of different laboratories sometimes differ severalfold. On the 67 that all three have, the median errors are 25% in r²SCAN+rVV10, 26% in PBEsol and 19% in RPBE.", "Against 26 measured adsorption energies of metal atoms, nearly all on metals, r²SCAN+rVV10's median error is 26% (0.53 eV; always guessing the measured median gives 15%), and it binds too strongly in 21. That misses our mark of 10%.", "A harder search from other starts, begun on another potential, was made for 24 random cases of this sort. It changed none of 31 barriers by over 0.03 eV, and 2 more had a value in only one of the searches. Rearranged structures are only met by chance, and it met one over 0.1 eV below the usual search's lowest in 1 of those cases. In one its lowest site was 1.6 eV (20%) higher.", "In 15 random cases on flat metals, two more layers with a finer k-mesh and more vacuum changed barriers by a mean of 0.01 eV (2% of their mean size) and at most 0.03 eV, and adsorption energies by a mean of 0.04 eV (1% or less of their mean size) and at most 0.14 eV. In 1 case the larger cell gave no barrier. In one more the two cells' lowest sites were unlike structures, 2.8 eV apart.", "In 11 random cases on flat metals, a wider cell changed barriers by a mean of 0.01 eV (3% of their mean size) and at most 0.07 eV, and adsorption energies by a mean of 0.04 eV (1% of their mean size) and at most 0.11 eV. In one more the two cells' lowest sites were unlike structures, 1.1 eV apart."], "meanings": "An adsorption energy is from the clean slab and the free atom, and is negative where the atom binds. A barrier for hopping is the highest saddle on the lowest route that was found from the adatom's lowest site to a copy of it, less that site's energy. A structure counts as rearranged, and not as a site, if an atom of the slab has left its place, or if the adatom lies over 2 Å below where it would touch the slab from above (by covalent radii). The capping C isn't counted in that height, so a site may lie between the caps or under them. At a site the C may have moved to the next hollow, but not off the slab.", "doubts": ["Some of these results are doubtful; see the notes after them."], "energies_eV": {"barrier for hopping, in the easiest direction": {"r²SCAN+rVV10": 1.416, "PBEsol": 1.56, "RPBE": 1.426}, "adsorption energy": {"r²SCAN+rVV10": -6.106, "PBEsol": -7.165, "RPBE": -5.587}}, "agreement_between_methods": ["The barrier for hopping spans 0.144 eV among these 3 methods, or 10% of their mean size.", "The adsorption energy spans 1.578 eV among these 3 methods, or 25% of their mean size.", "They agree on the sign of each energy that more than one of them gives."], "rates_per_second": {"about": "At 25, 100, 250 and 400 °C, for crossing one copy of that saddle from the site that its barrier counts from, by transition-state theory with no tunnelling or recrossing. The prefactors haven't been checked against measurements, and an error of 0.1 eV in a barrier changes a rate 49-fold at 25 °C and 5.6-fold at 400 °C.", "hopping, in the easiest direction": {"prefactor": "6.2e12, 7.8e12, 1.1e13, 1.4e13 (assumed to be kT/h, so these rates may be tenfold off or more)", "r²SCAN+rVV10": "7.2e-12, 5.8e-7, 2.5e-1, 3.5e2", "PBEsol": "2.7e-14, 6.6e-9, 1.0e-2, 2.9e1", "RPBE": "4.9e-12, 4.3e-7, 2.0e-1, 3.0e2", "fastest_over_slowest": "2.7e2, 88, 24, 12"}}, "routes_in_r²SCAN+rVV10": {"barrier for hopping, in the easiest direction": "Routes of this height span the whole plane. On the corrected potential one of them has 7 moves, of 0.1, 2.6, 0.1, 1.6, 0.0, 1.6 and 0.0 Å, and advances by (2.7, 4.7) Å. A move of under 0.3 Å is the surface's own rearrangement, such as a dimer's flip."}, "sites_and_saddles_in_r²SCAN+rVV10": {"lowest site": {"nearest_neighbours_A": "2 C at 1.88, 1 Ir at 2.69, 1 Ir at 2.70, 1 Ir at 2.71", "height_over_the_clean_slab's_outermost_atom_A": 1.08, "most_displaced_atom_of_the_slab": "C, by 1.59 Å, with its neighbours 1 Ir at 1.92, 2 Ir at 1.93 Å", "adatom's_Bader_charge_e": 0.57, "adatom's_Hirshfeld_moment_muB": 0.0, "change_in_the_work_function_eV": -0.89, "atoms_around_the_adatom_A": "Ru 0.00 0.00 0.00; C 1.49 0.75 -0.88; C -1.49 0.72 -0.89; Ir 1.38 -0.83 -2.15; Ir -0.01 1.67 -2.12; Ir -1.43 -0.86 -2.14; Ir -0.02 -3.07 -2.20; Ir 2.70 1.59 -2.12; Ir -2.72 1.58 -2.12"}, "saddle of the hop": {"energy_over_the_lowest_site_eV": 1.416, "nearest_neighbours_A": "1 C at 1.87, 1 Ir at 2.44, 1 Ir at 2.56, 1 Ir at 2.84", "height_over_the_clean_slab's_outermost_atom_A": 0.94, "most_displaced_atom_of_the_slab": "C, by 1.57 Å, with its neighbours 1 Ir at 1.92, 2 Ir at 1.94 Å", "adatom's_Bader_charge_e": 0.5, "adatom's_Hirshfeld_moment_muB": 1.4, "cell's_moment_muB": 1.79, "change_in_the_work_function_eV": -0.75, "adatom's_rough_share_of_the_motion_along_the_path": 0.27, "atoms_around_the_adatom_A": "Ru 0.00 0.00 0.00; C 0.95 1.49 -0.63; Ir -1.29 0.25 -2.06; Ir 1.53 0.19 -2.04; Ir 0.12 -2.06 -1.96; Ir 0.08 2.61 -1.96; C -1.28 -2.89 -0.91; Ir -2.69 -2.11 -1.99; Ir 2.85 -2.08 -1.95; Ir -2.58 2.60 -2.01"}, "other site 1": {"energy_over_the_lowest_site_eV": 0.013, "nearest_neighbours_A": "3 C at 1.96, 1 Ir at 2.52", "height_over_the_clean_slab's_outermost_atom_A": 1.28, "most_displaced_atom_of_the_slab": "C, by 1.57 Å, with its neighbours 3 Ir at 1.93 Å", "adatom's_Bader_charge_e": 0.71, "adatom's_Hirshfeld_moment_muB": 0.0, "change_in_the_work_function_eV": -1.06, "atoms_around_the_adatom_A": "Ru 0.00 0.00 0.00; C -1.41 -0.82 -1.08; C 1.41 -0.82 -1.08; C 0.00 1.64 -1.08; Ir 0.00 0.01 -2.52; Ir -2.72 -0.01 -2.31; Ir 2.72 -0.01 -2.31; Ir -1.38 -2.40 -2.28; Ir 1.38 -2.40 -2.28; Ir -1.37 2.41 -2.29; Ir 1.37 2.41 -2.29"}}, "clean_surface": {"work_function_eV": {"r²SCAN+rVV10": 5.77, "PBEsol": 5.72, "RPBE": 5.51}, "top_layer's_d_band_centre_from_the_Fermi_level_eV": {"r²SCAN+rVV10": {"Ir": -2.41}}}, "free_atom": {"moment_muB": {"r²SCAN+rVV10": 4.0, "PBEsol": 4.0, "RPBE": 4.0}}, "notes_on_the_results": {"doubts": ["The search in r²SCAN+rVV10 stopped at its limit of paths or time, with rival routes untraced, so a barrier may be too high, and the direction that is called the easiest is only the easiest that was found."]}, "run_times": ["r²SCAN+rVV10 relaxation of a bulk metal in the DFT code (1 atoms): 12 s on 8 vCPUs (AMD EPYC).", "r²SCAN+rVV10 relaxation of a clean slab (68 atoms): 548 s on 16 vCPUs (AMD EPYC).", "search for sites and paths on the learned potential PET-MAD-S v1.6.0 (69 atoms): 4,497 s on 8 vCPUs (AMD EPYC).", "r²SCAN+rVV10 single points that steer the search in the DFT code, 20 runs (69 atoms): 200 to 914 s each on 16 vCPUs (AMD EPYC, AMD EPYC 9755, Intel Xeon, Intel Xeon 6975P-C).", "search for sites and paths on the learned potential PET-OMAD-S v1.0.0, corrected to the DFT points so far, 8 runs (69 atoms): 2,140 to 9,847 s each on 16 vCPUs (AMD EPYC, Intel Xeon).", "r²SCAN+rVV10 points that settle a minimum, and its search for lower states, in the DFT code, 2 runs (69 atoms): 978 to 2,933 s each on 16 vCPUs (Intel Xeon).", "r²SCAN+rVV10 points that settle a saddle, and its search for lower states, in the DFT code, 11 runs (69 atoms): 920 to 3,964 s each on 16 vCPUs (AMD EPYC, Intel Xeon, Intel Xeon 6975P-C, Intel Xeon Platinum 8488C).", "r²SCAN+rVV10 single point of a clean slab, with the search for lower states, in the DFT code (68 atoms): 1,200 s on 16 vCPUs (Intel Xeon).", "r²SCAN+rVV10 states of a free atom in the DFT code (1 atoms): 60 s on 8 vCPUs (AMD EPYC).", "PBEsol relaxation of a bulk metal in the DFT code (1 atoms): 8 s on 8 vCPUs (AMD EPYC).", "PBEsol relaxation of a clean slab, 2 runs (68 atoms): 50 to 754 s each on 16 vCPUs (Intel Xeon).", "PBEsol single point of a clean slab, with the search for lower states, in the DFT code (68 atoms): 296 s on 16 vCPUs (Intel Xeon).", "PBEsol states of a free atom in the DFT code (1 atoms): 14 s on 8 vCPUs (AMD EPYC).", "PBEsol points that settle a minimum, and its search for lower states, in the DFT code, 2 runs (69 atoms): 263 to 332 s each on 16 vCPUs (AMD EPYC).", "PBEsol points that settle a saddle, and its search for lower states, in the DFT code (69 atoms): 1,345 s on 16 vCPUs (Intel Xeon).", "RPBE relaxation of a bulk metal in the DFT code (1 atoms): 9 s on 8 vCPUs (AMD EPYC).", "RPBE relaxation of a clean slab, 2 runs (68 atoms): 33 to 386 s each on 16 vCPUs (AMD EPYC).", "RPBE single point of a clean slab, with the search for lower states, in the DFT code (68 atoms): 338 s on 16 vCPUs (Intel Xeon 6975P-C).", "RPBE states of a free atom in the DFT code (1 atoms): 16 s on 8 vCPUs (AMD EPYC).", "RPBE points that settle a minimum, and its search for lower states, in the DFT code, 2 runs (69 atoms): 380 to 580 s each on 16 vCPUs (AMD EPYC, Intel Xeon).", "RPBE points that settle a saddle, and its search for lower states, in the DFT code (69 atoms): 573 s on 16 vCPUs (AMD EPYC).", "r²SCAN+rVV10 relaxation of a clean slab (68 atoms): 13 s on one H100.", "r²SCAN+rVV10 single point of a clean slab, with the search for lower states, in the DFT code (68 atoms): 43 s on one H100.", "PBEsol relaxation of a clean slab (68 atoms): 18 s on one H100.", "PBEsol single point of a clean slab, with the search for lower states, in the DFT code (68 atoms): 31 s on one H100.", "RPBE relaxation of a clean slab (68 atoms): 18 s on one H100.", "RPBE single point of a clean slab, with the search for lower states, in the DFT code (68 atoms): 22 s on one H100."]}